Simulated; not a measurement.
{"formula": "LaOs2", "space_group": "P6_3/mmc", "property": "relaxed structure and ground state", "method": {"name": "vdW-DF2", "program": "VASP 6.6.1", "in_general": "The crystal is relaxed with density functional theory in VASP, a plane-wave PAW code, using vdW-DF2, a nonlocal van der Waals functional, with spin. DFT starts from a learned potential's guess (PET-MAD or PET-OMat) where that lies near the starting structure, and from the starting structure too where the guess goes far. A few collinear magnetic orders are tried wherever a moment survives, and the relaxation keeps the starting symmetry unless such an order lowers it. All this is at 0 K, for perfectly ordered crystals, without zero-point energy, spin–orbit coupling or a Hubbard U. VASP gives the energies, forces and stresses, and our own optimiser moves the atoms and the cell, with the stress corrected for the finite cutoff."}, "structure": {"cell": {"a": 5.516, "c": 9.61}, "sites": [["La", "4f", "1/3", "2/3", 0.0657], ["Os", "2a", 0, 0, 0], ["Os", "6h", 0.8301, 0.6602, 0.25]], "relaxed_in": "vdW-DF2", "starting_structure": "a calculated one from the Materials Project", "before_relaxation": {"space_group": "P6_3/mmc", "cell": {"a": 5.346, "c": 9.327}, "sites": [["La", "4f", "1/3", "2/3", 0.0651], ["Os", "2a", 0, 0, 0], ["Os", "6h", 0.8308, 0.6616, 0.25]]}}, "values": {"volume_Å3_per_atom": 21.1, "density_g_per_cm3": 13.62, "formation_energy_eV_per_atom": -0.213, "band_gap_eV": 0.0, "magnetic_order": "none"}, "notes_on_the_results": {"notes": ["Relaxed LaOs₂: space group P6_3/mmc, 12 atoms in the primitive cell, 21.10 Å³ per atom, 13.62 g/cm³", "Neighbours: La has 12 Os (3 at 3.25, 6 at 3.28 and 3 at 3.41 Å) and 4 La (3 at 3.43 and 1 at 3.54 Å). Os1 has 6 Os at 2.90 Å and 6 La at 3.25 Å [icosahedron]. Os2 has 6 Os (2 at 2.71, 2 at 2.81 and 2 at 2.90 Å) and 6 La (4 at 3.28 and 2 at 3.41 Å) [icosahedron].", "Formation energy: −0.213 eV per atom, from double hcp La (space group P6_3/mmc) and hcp Os (space group P6_3/mmc).", "Magnetism: no moments. No lower state came from starting with parallel or opposed spins.", "Band gap (vdW-DF2): none, so it is a metal. The density of states at the Fermi level, averaged over about 0.1 eV, is 1.21 per eV per atom."]}, "run_times": {"this_calculation": ["VASP, vdW-DF2 single point, 10 runs (12 atoms): from 98 s (144 k-points, light settings) to 4.8 min (144 k-points, spin-polarised, light settings) on 16 vCPUs, summing to 30 min.", "The learned potential PET-OMat, finite-difference Hessian to precondition DFT's relaxation (12 atoms): 11 s on 4 vCPUs (AMD EPYC).", "VASP, vdW-DF2 relaxation (12 atoms, 108 k-points, 6 steps): 12 min on 16 vCPUs (AMD EPYC).", "VASP, vdW-DF2 single point with band energies (12 atoms, 196 k-points, bands at 64 k-points): 7.2 min on 16 vCPUs (AMD EPYC).", "Together these used 13 vCPU-hours."]}}